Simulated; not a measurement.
{"formula": "CsTl(BH4)2", "space_group": "R-3m", "property": "refractive index and optical absorption", "method": {"name": "r²SCAN by independent particles, moved to HSE06's gap, without excitons, local fields, phonons or spin–orbit coupling", "program": "dft", "known_error": "In our tests on 54 crystals with direct gaps over 1.2 eV, it missed the refractive index measured below the gap by 3% on average, while Abbe numbers were about a quarter too high, and absorption near the edge was often only half the measured."}, "notes": ["If p, d or f levels of Tl form a band edge, spin–orbit coupling mixes them, which can shrink the spread between polarisations.", "The onsets share the error of HSE06's gap. In our tests on 56 compounds of Tl, Pb or Bi, HSE06 without spin–orbit coupling missed the measured gap by 0.5 eV on average, and was usually too wide.", "Coordinates of k are in the reciprocal axes of the conventional cell.", "The remaining notes are on the crystal's structure and ground state.", "The gap in r²SCAN is typically 20 to 30% too narrow, by our tests.", "With spin–orbit coupling a gap in r²SCAN is usually too narrow, so it needn't be nearer the real one than the gap without."], "caution": "Some of these results are doubtful; see the notes after them.", "structure": {"cell": {"a": 5.018, "c": 24.082}, "sites": [["Cs", "3a", 0, 0, 0], ["Tl", "3b", 0, 0, 0.5], ["B", "6c", 0, 0, 0.2435], ["H", "6c", 0, 0, 0.2945], ["H", "18h", 0.1332, 0.8668, 0.7734]], "relaxed_in": "r²SCAN", "starting_structure": "a calculated one from the Alexandria database"}, "values": {"refractive_index_at_long_wavelengths": 1.69, "electronic_permittivity": 2.86, "refractive_index_at_589_nm": 1.72, "refractive_index_at_589_nm_by_polarisation": {"across c": 1.73, "along c": 1.71}, "birefringence_at_long_wavelengths": 0.013, "birefringence_at_589_nm": 0.014, "abbe_number": 32, "onset_of_direct_absorption_at_1_per_μm_eV": 5.74, "onset_above_band_gap_eV": 0.1, "onset_of_direct_absorption_at_10_per_μm_eV": 5.91, "direct_absorption_at_589_nm_per_μm": 0, "efficiency_of_an_ideal_solar_cell_0.5_μm_thick_by_direct_absorption_percent": 0.0}, "ground_state": {"method": "r²SCAN", "program": "dft", "energy_above_hull_meV_per_atom": 10, "magnetic_order": "none"}, "notes_on_the_results": {"notes": ["Every transition is moved up by 0.63 eV, which makes the least direct gap 5.63 eV, as in HSE06. That is also its band gap.", "The transition across r²SCAN's least direct gap, at the zone-boundary point k = (0, 0, 1.5), is allowed: its Kane energy 2|p|²/m is 1.20 eV, as a mean over polarisations (0.00 across c and 3.6 along c).", "Some polarisation reaches 1 per μm at 5.65 eV, and at 5.89 eV all of them do, a spread of 0.23 eV. By axis, it is first reached at 5.89 eV across c and 5.65 eV along c.", "Up to 13 eV, the mean ε₂, smoothed by 0.1 eV, has 6 peaks, of which the lowest in energy and the most prominent are 1.8 at 6.0 eV, 4.5 at 6.7 eV, 6.3 at 7.5 eV and 2.9 at 9.1 eV.", "Spin–orbit coupling, which is left out, narrows the least direct gap by 0.42 eV, and may move the onsets by as much."]}, "run_times": {"this_property": ["HSE06 single point with band energies (12 atoms, 32 k-points, bands at 3 k-points): 11 s on 16 vCPUs (Intel Xeon).", "r²SCAN single point with independent-particle optics (12 atoms, 108 k-points, 56 bands, k·p interpolation between the k-points): 28 s on 4 vCPUs (Intel Xeon).", "r²SCAN single point with independent-particle optics (12 atoms, 108 k-points, 1 k-point for the optics, 24 empty bands): 10 s on 4 vCPUs (Intel Xeon).", "Together these used 5.5 vCPU-minutes."]}}